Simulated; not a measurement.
{"formula": "Ba2Cu2IrO6", "space_group": "C2/m", "property": "magnetic ground state among collinear orders", "method": {"name": "r²SCAN+U (U = 3 eV on Cu)", "program": "dft", "known_error": "It can choose the wrong order, or give one to a crystal that really has none, and on three antiferromagnets of divalent Cu in our tests, r²SCAN with a U made the strongest coupling 1.3 to 1.9 times the measured one. Its competing phases and elements may have used one too. Put on one zero, their energies agreed within 0.13 meV per atom in nine of ten, but about one magnetic run in fifty ended in another state."}, "notes": ["The moments are spins alone, and a site's is that within a sphere whose radius is about 0.4 of its atom's shortest bond. That holds only a third to three quarters of a 4d or 5d ion's spin.", "A label such as O2 counts that element's sites, in the structure's order.", "The values with spin–orbit coupling rest on a further run, with no atom moved and the spins started along c. All the others leave it out.", "The ground state's two gaps alone don't show whether spin–orbit coupling has inverted the bands.", "The magnetic orders were compared without spin–orbit coupling, which is strong on Ir, and can change which is lowest."], "caution": "Some of these results are doubtful; see the notes after them.", "values": {"magnetic_order": "antiferromagnetic", "kind_of_order_is_decided_in_this_method": false, "net_moment_μB_per_formula_unit": 0.0, "site_moments_μB": {"Cu": [0.07, -0.07], "Ir": [0.94, -0.94], "O2": [0.16, -0.16], "O1": [0.1, -0.1]}, "with_spin_orbit": {"sizes_of_spin_moments_μB": {"Ir": 0.84, "O": 0.12}}, "without_it_on_the_same_k_points": {"sizes_of_spin_moments_μB": {"Ir": 0.94, "O": 0.14}}, "list_of_orders": [{"order": "the ground state's order (spins opposed in 2/3 of the Ir–Ir pairs at 5.90 Å and 2/3 at 6.20 Å)", "energy_meV_per_magnetic_atom": -57}, {"order": "spins opposed in 2/3 of the Ir–Ir pairs at 5.90 Å and 1/3 at 6.20 Å", "energy_meV_per_magnetic_atom": -57}, {"order": "spins opposed in none of the Ir–Ir pairs at 5.90 Å and all at 6.20 Å", "energy_meV_per_magnetic_atom": -5.6}, {"order": "parallel spins (0.5 μB on Ir)", "energy_meV_per_magnetic_atom": 0}]}, "structure": {"cell": {"a": 10.434, "b": 5.817, "c": 6.482, "beta": 127.2}, "sites": [["Ba", "4i", 0.2336, 0, 0.6764], ["Cu", "4i", 0.4084, 0, 0.2502], ["Ir", "2a", 0, 0, 0], ["O", "4i", 0.2336, 0, 0.2614], ["O", "8j", 0.0008, 0.2291, 0.7817]], "relaxed_in": "r²SCAN+U (U = 3 eV on Cu)", "starting_structure": "a calculated one from the Alexandria database"}, "ground_state": {"method": "r²SCAN+U", "program": "dft", "energy_above_hull_meV_per_atom": 72}, "notes_on_the_results": {"notes": ["By their coarse meshes of k-points, the list's energies can be several meV off.", "The crystal's relaxation began in space group R-3m with 11 atoms in the primitive cell, and didn't keep that symmetry.", "The magnetic order is undecided, since the states that were compared may fill their orbitals differently. The values are for the one that ends lowest. Spins are parallel out to 5.82 Å, and opposed in all of the Ir–Ir pairs at 5.97 Å and in all at 6.07 Å. The spins form alternating (100) layers, 4.2 Å apart.", "This is the lowest state found from 16 collinear starts. The list's distances and energies, per Ir, are from rougher runs with fewer k-points, on the structure relaxed from parallel spins. With the two compared states relaxed and with the full k-points, this state lies 62 meV per Ir below parallel spins. The list leaves out further states, from +21 up.", "The starting structure's symmetry leaves electrons in a partly filled degenerate level, which this order's lower symmetry splits. Parallel spins weren't found with it split alike, so the difference between the two isn't a coupling of spins alone.", "The crystal has moments on Ir, which has no U, and in our tests on such compounds so narrow a gap in r²SCAN+U was typically a seventh of HSE06's."]}}